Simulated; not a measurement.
{"formula": "Mn5V4O12", "space_group": "C2/c", "property": "magnetic ground state among collinear orders", "method": {"name": "r²SCAN+U (U = 1.7 eV on Mn and 1 eV on V)", "program": "dft", "known_error": "On oxides and halides with a U in our tests, it told rightly whether a magnet has a net moment or is an antiferromagnet in 158 of 184, missed measured ordered moments by 0.3 μB on average, and gave an order to 10 of 11 that really have none. Its competing phases and elements may have used any of our builds. Put on one zero, their energies agreed within 0.13 meV per atom in nine of ten, but about one magnetic run in fifty ended in another state."}, "notes": ["The moments are spins alone, and a site's is that within a sphere whose radius is about 0.4 of its atom's shortest bond.", "A label such as Mn1 counts that element's sites, in the structure's order.", "In our tests on oxides, the gap in r²SCAN with a U missed measured ones by 0.5 eV on average, and was about as often too wide as too narrow."], "caution": "Some of these results are doubtful; see the notes after them.", "structure": {"cell": {"a": 8.459, "b": 8.835, "c": 13.245, "beta": 109.04}, "sites": [["Mn", "4e", 0, 0.8827, 0.25], ["Mn", "8f", 0.1649, 0.497, 0.3337], ["Mn", "8f", 0.1625, 0.3801, 0.583], ["V", "4a", 0, 0, 0], ["V", "4c", 0.25, 0.25, 0], ["V", "8f", 0.0842, 0.2457, 0.1666], ["O", "8f", 0.0088, 0.2277, 0.0056], ["O", "8f", 0.0726, 0.4796, 0.1774], ["O", "8f", 0.1011, 0.0133, 0.1587], ["O", "8f", 0.1478, 0.2475, 0.325], ["O", "8f", 0.1872, 0.2492, 0.8424], ["O", "8f", 0.2529, 0.0201, 0.012]], "relaxed_in": "r²SCAN+U (U = 1.7 eV on Mn and 1 eV on V)", "starting_structure": "a calculated one from the Materials Project"}, "values": {"magnetic_order": "ferrimagnetic", "kind_of_order_is_decided_in_this_method": true, "net_moment_μB_per_formula_unit": 3.0, "magnetisation_T": 0.15, "site_moments_μB": {"Mn1": 4.01, "Mn2": -3.4, "Mn3": 4.0, "V1": 1.54, "V2": -1.47, "V3": -1.44, "O2": 0.05, "O6": 0.05}, "list_of_orders": [{"order": "the ground state's order (spins opposed in none of the Mn2–Mn2 pairs at 2.97 Å, all of the Mn2–V1 pairs at 3.00 Å, none of the Mn1–V1 pairs at 3.47 Å and all of the Mn2–Mn3 pairs at 3.47 Å)", "energy_meV_per_magnetic_atom": -17.8}, {"order": "spins opposed in all of the Mn2–Mn2 pairs at 2.97 Å, half of the Mn2–V1 pairs at 3.00 Å, none of the Mn1–V1 pairs at 3.47 Å and none of the Mn2–Mn3 pairs at 3.47 Å", "energy_meV_per_magnetic_atom": -16.9}, {"order": "spins opposed in none of the Mn2–Mn2 pairs at 2.97 Å, all of the Mn2–V1 pairs at 3.00 Å, all of the Mn1–V1 pairs at 3.47 Å and all of the Mn2–Mn3 pairs at 3.47 Å", "energy_meV_per_magnetic_atom": -16.6}, {"order": "Mn opposed to V (spins opposed in none of the Mn2–Mn2 pairs at 2.97 Å, all of the Mn2–V1 pairs at 3.00 Å, all of the Mn1–V1 pairs at 3.47 Å and none of the Mn2–Mn3 pairs at 3.47 Å)", "energy_meV_per_magnetic_atom": -2.3}, {"order": "parallel spins", "energy_meV_per_magnetic_atom": 0}]}, "ground_state": {"method": "r²SCAN+U", "program": "dft", "energy_above_hull_meV_per_atom": 10}, "notes_on_the_results": {"notes": ["By their coarse meshes of k-points, the list's energies can be several meV off.", "Spins are parallel out to 2.94 Å, and opposed in all of the Mn2–V1 pairs at 2.97 Å and in none of the V2–V3 pairs at 2.98 Å.", "This is the lowest state found from 84 collinear starts. The list's distances and energies, per Mn or V atom, are from rougher runs with fewer k-points, on the structure relaxed from parallel spins. With the two compared states relaxed and with the full k-points, this state lies 21 meV per Mn or V atom below parallel spins. The list leaves out further states, from −16.6 up.", "The electrons with a U may settle in several states, and this is the lowest that a search found in this cell."]}}